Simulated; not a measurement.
{"formula": "Cr2AlB2", "space_group": "P4/mbm", "property": "altermagnetism and spin splitting", "method": {"name": "r²SCAN", "program": "The DFT code and BoltzTraP2 26.3.1", "known_error": "Its classing of a given order agreed with a second analysis for all 137 antiferromagnets in our tests, and r²SCAN overstated the largest splitting by 40% in the one metal that we set against photoemission (Yang et al., arXiv:2405.12575)."}, "notes": ["The remaining notes are on the crystal's structure and ground state.", "r²SCAN puts the magnetic metals Cr, Fe and Co too low in energy beside many of their compounds, so one that has been made can seem unstable, most of all where that element is among its competing phases."], "caution": "The crystal's structure or ground state is in some doubt; see the notes after the results.", "structure": {"cell": {"a": 5.568, "c": 2.928}, "sites": [["Cr", "4g", 0.1717, 0.6717, 0], ["Al", "2b", 0, 0, 0.5], ["B", "4h", 0.3869, 0.8869, 0.5]], "relaxed_in": "r²SCAN", "starting_structure": "a calculated one from the Alexandria database"}, "values": {"is_altermagnet": true, "largest_spin_moment_within_a_sphere_μB": 0.48, "wave_type": "d", "mean_splitting_in_the_top_1_eV_of_filled_states_eV": 0.056, "mean_splitting_in_the_bottom_1_eV_of_empty_states_eV": 0.051, "largest_splitting_in_those_filled_states_eV": 0.436, "largest_spin_polarisation_of_a_current_percent": 6, "is_clearly_below_other_sorts_of_order": null, "best_other_order_less_best_altermagnet_meV_per_magnetic_atom": 4.0}, "ground_state": {"method": "r²SCAN", "program": "dft", "energy_above_hull_meV_per_atom": 23, "magnetic_order": "antiferromagnetic"}, "notes_on_the_results": {"notes": ["In the calculated order, spins are parallel out to 2.70 Å, and opposed in 2/3 of the Cr–Cr pairs at 2.92 Å and in none at 3.99 Å. The real crystal's pattern can be another.", "It is an altermagnet, of d-wave type. No translation or inversion takes one spin's atoms to the other's, but a fourfold rotation does. So the two spins' bands are split, with a sign that changes across two surfaces through Γ. Of the orders that were searched, the best that isn't an altermagnet lies 4 meV per Cr higher. An order that alternates from cell to cell is no altermagnet. For each of the 5 distinct ways to double the cell, the one that is most like this order was also run, with no atom moved from this order's own relaxed structure. The lowest of those, which alternates across the (100) planes, lies 6.8 meV per Cr higher. The energy that is given for the best other order counts the lowest of the doubled cells too.", "The splittings leave out spin–orbit coupling, and are between each band and the same band of the other spin at its k-point. A mean splitting is over a mesh of 1,009 k-points that is skewed to keep off the planes where symmetry allows no splitting. The largest splitting found in the top 1 eV of the filled states is 0.44 eV, between −1.17 and −0.73 eV from the Fermi level, at a point near k = (0.3, 0.3, 0). Bands are paired in order of energy, which understates a splitting where they cross. By BoltzTraP2, at 300 K and with one relaxation time for both spins, a current is polarised by up to 6%, one way along [1 1 0] and the other way along [1 −1 0]. Here k is in the reciprocal axes of the conventional cell.", "The remaining notes are on the crystal's structure and ground state.", "The crystal lies 23 meV per atom above another structure of this formula, one from the Materials Project in space group Cmmm.", "DFT often gives a metal weak moments that the real one lacks, so this one's may not be real."]}, "run_times": {"this_property": ["r²SCAN single point with band energies (10 atoms, 980 k-points, bands at 504 k-points, spin-polarised): 12 s on 16 vCPUs (AMD EPYC).", "BoltzTraP2, band interpolation and Boltzmann transport for one spin (10 atoms, 4 bands, 366 irreducible k-points): 3 s on 16 vCPUs (AMD EPYC).", "r²SCAN single point (10 atoms, 512 k-points, spin-polarised): 22 s on 4 vCPUs (Intel Xeon).", "r²SCAN single point, 10 runs (20 atoms, 256 k-points, spin-polarised): 13 to 40 s each on 16 vCPUs, summing to 4.2 min.", "Together these used 73 vCPU-minutes."]}}